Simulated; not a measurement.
{"subject": "Diffusion of Na along the coincidence interface of Cu(111) with Si-terminated 3C-SiC(111)", "series": ["Solutes and the host's own atoms diffusing along the coincidence interface of Cu(111) with Si-terminated 3C-SiC(111), in which the moving element changes", "Diffusion of Na along interfaces of Cu (fcc), in which the liner or cap changes"], "method": "Plane-wave PAW r²SCAN, at a cutoff of 450 eV, with no spin–orbit coupling, zero-point energy, tunnelling or entropy. The periodic cell has 163 sites and one defect, 9.1 Å from its images. Its size is fixed, as are the atoms at its second interface, 14.4 Å away through the Cu and 10.3 Å on the other side. The perfect crystal's cell has 108 sites, and meshes that are about as dense. A learned potential proposed the defect's forms and the hops between them, some of several atoms at once, from 4.5 Å into the Cu, where heights are negative, to 1.0 Å beyond the interface. The guest wasn't tried on the sites of the SiC or inside that, where it may lie lower. An optimiser of ours then relaxed on r²SCAN's forces the forms that might be lowest, and the forms and saddles of the lowest routes, aiming at 0.03 eV/Å, on 6 k-points and with a Gaussian smearing of 0.25 eV. Those runs had no spin. Hops in which atoms pass from site to site in a ring round the cell were left out. Each relaxed hop was traced from end to end, in steps that move no atom by more than about 1 Å, so a short one may have no points but its ends and its top. No frequencies were calculated. Each energy is a single point on 34 k-points, with a search for lower electronic states, extrapolated from a smearing of 0.15 eV. There the program solves a few k-points and interpolates to the rest, and the search's trials take a coarser mesh. The other methods are such single points on r²SCAN's deciding structures, on 34 k-points, scaled to their own volume of Cu: PBEsol (390 eV, lengths × 0.9964) and RPBE (390 eV, lengths × 1.0269). Lengths, charges and moments are r²SCAN's. A route is a chain of hops that carries Na on without end, at least partly along the named direction, and its migration barrier is its highest point over that defect's lowest form. A guest and its vacancy or extra atom travel together, within about half the cell's width, so routes on which they part are left out. Each activation energy counts from the lowest state in its own cell, so where the interface binds the mover it can have a higher one than the crystal and still carry more. An activation energy adds the cost of forming that defect from the lowest state of Na in the same cell, with the host's atoms taken from or given to the perfect crystal.", "known_errors": "In random cases without a gap, a second search, twice as hard and on another potential, changed the easiest direction's value by 0.03 eV on average (2% of the mean value), and by over 0.1 eV in 4 of 32, and the other direction's by 0.02 eV on average (1% of the mean value), and by over 0.1 eV in 3 of 32. In tests, mostly of metals' grain boundaries, a new search in a cell of about twice the area changed the easiest direction's value by 0.15 eV on average (8% of the mean value), and by over 0.1 eV in 7 of 12, and the other direction's by 0.13 eV on average (6% of the mean value), and by over 0.1 eV in 3 of 11. One ordered boundary or interface at 0 K isn't a real one, which is more disordered and has many routes.", "lab_check": "This sort missed its lab check, of activation energies along wires' interfaces. Differences between liners or caps were off by 0.39 eV, or 128% of their measured size. Real liners and caps are often amorphous, and ours are crystals.", "clean_interface": {"method": "r²SCAN", "surface_cells_of_wire_and_partner": [13, 9], "angle_between_their_shortest_lattice_vectors_deg": 13.9, "wire_strain_percent": 0, "partner_principal_strains_percent": [-1.4, -1.4], "wire_thickness_A": 14.4, "partner_thickness_A": 10.3, "wire_atoms_in_a_full_layer": 13, "wire_atoms_added_at_the_interface": 0, "wires_outer_layers": [{"atoms": 13, "spacing_from_the_partners_first_layer_A": 2.2}], "pairs_across_the_interface": {"Cu-C": {"shortest_A": 2.81}, "Cu-Si": {"shortest_A": 2.33, "within_2.92_A": {"pairs_per_nm2": 26.4, "mean_A": 2.55}}}, "work_of_separation_J_m2": 3.3, "work_of_parting_one_layer_within_the_wire_J_m2": 2.95, "found_by": "learned potentials' searches over translations and the number of the wire's atoms, with the lowest forms relaxed in r²SCAN. The orientation and termination were chosen, and the interface was kept sharp."}, "in_the_perfect_crystal": [{"defect": "Na on a site", "searched": {"PET-MAD": {"starts": 5, "forms": 1}, "r²SCAN": {"forms": 1}}, "forms": [{"form": "A", "Na": {"neighbours_A": {"Cu": [2.61, 2.61, 2.61, 2.61, 2.61, 2.61, 2.61, 2.61, 2.61, 2.61, 2.61, 2.61]}, "next_atom_beyond_those_A": 3.55, "Voronoi_volume_A3": 12.5, "from_the_nearest_Cu_site_A": 0.0, "Bader_charge_e": 0.74}, "over_the_lowest_form_eV": {"r²SCAN": 0.0}}], "lowest_form_over_the_lowest_state_of_Na_here_eV": {"r²SCAN": 0.0, "PBEsol": 0.0, "RPBE": 0.0}}, {"defect": "Na in place of Cu, with one Cu vacancy", "searched": {"PET-MAD": {"starts": 20, "forms": 6, "paths": 8}, "r²SCAN": {"forms": 2, "paths": 2}}, "forms": [{"form": "A", "Na": {"neighbours_A": {"Cu": [2.51, 2.51, 2.52, 2.52, 2.63, 2.63, 2.79, 2.79, 2.8, 2.8, 2.95, 3.2, 3.21]}, "next_atom_beyond_those_A": 3.61, "Voronoi_volume_A3": 14.6, "from_the_nearest_Cu_site_A": 0.47, "Bader_charge_e": 0.75}, "emptiest_Cu_site_before_it_was_emptied": {"neighbours_A": {"Cu": [2.53, 2.53, 2.53, 2.53, 2.53, 2.53, 2.53, 2.53, 2.53, 2.53, 2.53, 2.53]}, "next_atom_beyond_those_A": 3.58, "Voronoi_volume_A3": 11.4}, "nearest_atom_to_that_site_now_A": 2.06, "Na_to_that_A": 2.06, "over_the_lowest_form_eV": {"r²SCAN": 0.0}}, {"form": "B", "Na": {"neighbours_A": {"Cu": [2.6, 2.6, 2.6, 2.6, 2.6, 2.61, 2.61, 2.61, 2.62, 2.62, 2.62, 2.62]}, "next_atom_beyond_those_A": 3.54, "Voronoi_volume_A3": 12.6, "from_the_nearest_Cu_site_A": 0.02, "Bader_charge_e": 0.74}, "emptiest_Cu_site_before_it_was_emptied": {"neighbours_A": {"Cu": [2.53, 2.53, 2.53, 2.53, 2.53, 2.53, 2.53, 2.53, 2.53, 2.53, 2.53, 2.53]}, "next_atom_beyond_those_A": 3.58, "Voronoi_volume_A3": 11.4}, "nearest_atom_to_that_site_now_A": 2.43, "Na_to_that_A": 4.36, "over_the_lowest_form_eV": {"r²SCAN": 0.34}}], "lowest_form_over_the_lowest_state_of_Na_here_eV": {"r²SCAN": 0.81, "PBEsol": 0.9, "RPBE": 0.67}, "main_hops": [{"hop": 1, "between_forms": ["A", "A"], "atoms_that_move_A": [["Na", 1.6]], "Na_at_the_top": {"neighbours_A": {"Cu": [2.44, 2.44, 2.45, 2.45, 2.82, 2.82, 2.82, 2.82]}, "next_atom_beyond_those_A": 3.3, "Voronoi_volume_A3": 15.6, "Bader_charge_e": 0.76}, "top_over_its_two_ends_eV": {"r²SCAN": [0.09, 0.09]}, "top_over_the_lowest_form_eV": {"r²SCAN": 0.09}}, {"hop": 2, "between_forms": ["A", "B"], "atoms_that_move_A": [["Cu", 2.41]], "Cu_at_the_top": {"neighbours_A": {"Cu": [2.33, 2.34, 2.34, 2.35]}, "next_atom_beyond_those_A": 2.72, "Voronoi_volume_A3": 14.3, "Bader_charge_e": 0.03}, "top_over_its_two_ends_eV": {"r²SCAN": [0.8, 0.46]}, "top_over_the_lowest_form_eV": {"r²SCAN": 0.8}}], "lowest_route_in_any_direction": {"hops_in_a_repeat": 7, "repeat_A": 2.53, "highest_hop": 2, "migration_barrier_eV": {"r²SCAN": 0.8, "PBEsol": 0.82, "RPBE": 0.69}}}, {"defect": "Na as an interstitial, or on a site beside an interstitial Cu atom", "not_calculated": "The learned potential put this defect's forms, and any routes that it found, over 1 eV above another's."}], "at_the_interface": [{"defect": "Na on a site", "searched": {"PET-MAD": {"starts": 26, "forms": 10}, "r²SCAN": {"forms": 5}}, "forms": [{"form": "A", "Na": {"height_A": -1.02, "neighbours_A": {"Cu": [2.56, 2.57, 2.61, 2.61, 2.64, 2.66, 2.67, 2.69, 2.7], "Si": [2.71, 2.76, 2.96], "C": [2.71]}, "next_atom_beyond_those_A": 3.59, "Voronoi_volume_A3": 13.4, "from_the_nearest_Cu_site_A": 0.17, "Bader_charge_e": 0.75}, "over_the_lowest_form_eV": {"r²SCAN": 0.0}}], "lowest_form_over_the_lowest_state_of_Na_here_eV": {"r²SCAN": 0.0, "PBEsol": 0.0, "RPBE": 0.0}}, {"defect": "Na in place of Cu, with one Cu vacancy", "searched": {"PET-MAD": {"starts": 240, "forms": 200, "paths": 546}, "r²SCAN": {"forms": 21, "paths": 19, "further_tops_looked_at": 2}}, "forms": [{"form": "A", "Na": {"height_A": -1.02, "neighbours_A": {"Cu": [2.5, 2.51, 2.6, 2.67, 2.73, 2.85, 2.88, 2.94], "C": [2.67], "Si": [2.73, 2.79, 2.87]}, "next_atom_beyond_those_A": 3.29, "Voronoi_volume_A3": 15.5, "from_the_nearest_Cu_site_A": 0.39, "Bader_charge_e": 0.77}, "emptiest_Cu_site_before_it_was_emptied": {"height_A": -1.07, "neighbours_A": {"Cu": [2.47, 2.51, 2.51, 2.54, 2.55, 2.56, 2.57, 2.57, 2.58], "Si": [2.6, 2.74]}, "next_atom_beyond_those_A": 3.11, "Voronoi_volume_A3": 12.4}, "nearest_atom_to_that_site_now_A": 2.19, "Na_to_that_A": 2.19, "over_the_lowest_form_eV": {"r²SCAN": 0.0}}, {"form": "B", "Na": {"height_A": -2.34, "neighbours_A": {"Cu": [2.53, 2.55, 2.56, 2.58, 2.71, 2.75, 2.91, 2.94, 2.95, 2.97, 3.16]}, "next_atom_beyond_those_A": 3.2, "Voronoi_volume_A3": 16.1, "from_the_nearest_Cu_site_A": 0.85, "Bader_charge_e": 0.77}, "emptiest_Cu_site_before_it_was_emptied": {"height_A": -1.0, "neighbours_A": {"Cu": [2.47, 2.52, 2.52, 2.54, 2.56, 2.58, 2.6, 2.62, 2.62], "Si": [2.57, 2.69, 3.07], "C": [2.81]}, "next_atom_beyond_those_A": 3.63, "Voronoi_volume_A3": 12.4}, "nearest_atom_to_that_site_now_A": 1.84, "Na_to_that_A": 1.84, "over_the_lowest_form_eV": {"r²SCAN": 0.08}}, {"form": "C", "Na": {"height_A": -1.02, "neighbours_A": {"Cu": [2.53, 2.58, 2.59, 2.71, 2.73, 2.77, 2.79, 2.81], "Si": [2.68, 2.87, 2.9], "C": [2.7]}, "next_atom_beyond_those_A": 3.41, "Voronoi_volume_A3": 15.4, "from_the_nearest_Cu_site_A": 0.32, "Bader_charge_e": 0.76}, "emptiest_Cu_site_before_it_was_emptied": {"height_A": -1.0, "neighbours_A": {"Cu": [2.47, 2.52, 2.52, 2.54, 2.56, 2.58, 2.6, 2.62, 2.62], "Si": [2.57, 2.69, 3.07], "C": [2.81]}, "next_atom_beyond_those_A": 3.63, "Voronoi_volume_A3": 12.4}, "nearest_atom_to_that_site_now_A": 2.3, "Na_to_that_A": 2.32, "over_the_lowest_form_eV": {"r²SCAN": 0.18}}, {"form": "D", "Na": {"height_A": -1.04, "neighbours_A": {"Cu": [2.57, 2.61, 2.61, 2.64, 2.67, 2.71, 2.75, 2.87], "Si": [2.65, 2.8], "C": [2.82]}, "next_atom_beyond_those_A": 3.19, "Voronoi_volume_A3": 15.4, "from_the_nearest_Cu_site_A": 0.17, "Bader_charge_e": 0.76}, "emptiest_Cu_site_before_it_was_emptied": {"height_A": -1.0, "neighbours_A": {"Cu": [2.47, 2.52, 2.52, 2.54, 2.56, 2.58, 2.6, 2.62, 2.62], "Si": [2.57, 2.69, 3.07], "C": [2.81]}, "next_atom_beyond_those_A": 3.63, "Voronoi_volume_A3": 12.4}, "nearest_atom_to_that_site_now_A": 2.32, "Na_to_that_A": 2.36, "over_the_lowest_form_eV": {"r²SCAN": 0.28}}, {"form": "E", "Na": {"height_A": -1.06, "neighbours_A": {"Cu": [2.51, 2.54, 2.54, 2.66, 2.73, 2.77, 2.87, 3.02], "Si": [2.69, 2.81, 3.04], "C": [3.04]}, "next_atom_beyond_those_A": 3.24, "Voronoi_volume_A3": 15.6, "from_the_nearest_Cu_site_A": 0.6, "Bader_charge_e": 0.76}, "emptiest_Cu_site_before_it_was_emptied": {"height_A": -1.16, "neighbours_A": {"Si": [2.39], "Cu": [2.47, 2.49, 2.52, 2.52, 2.53, 2.54, 2.54, 2.55, 2.57]}, "next_atom_beyond_those_A": 3.22, "Voronoi_volume_A3": 12.3}, "nearest_atom_to_that_site_now_A": 1.96, "Na_to_that_A": 1.96, "over_the_lowest_form_eV": {"r²SCAN": 0.33}}, {"form": "F", "Na": {"height_A": -1.03, "neighbours_A": {"Cu": [2.57, 2.58, 2.64, 2.64, 2.65, 2.68, 2.68, 2.69, 2.75], "Si": [2.67, 2.75, 3.2], "C": [2.94]}, "next_atom_beyond_those_A": 3.49, "Voronoi_volume_A3": 13.8, "from_the_nearest_Cu_site_A": 0.13, "Bader_charge_e": 0.75}, "emptiest_Cu_site_before_it_was_emptied": {"height_A": -1.14, "neighbours_A": {"Si": [2.38], "Cu": [2.47, 2.5, 2.52, 2.52, 2.53, 2.54, 2.54, 2.57, 2.58]}, "next_atom_beyond_those_A": 3.06, "Voronoi_volume_A3": 12.3}, "nearest_atom_to_that_site_now_A": 2.16, "Na_to_that_A": 4.59, "over_the_lowest_form_eV": {"r²SCAN": 0.56}}], "lowest_form_over_the_lowest_state_of_Na_here_eV": {"r²SCAN": 0.6, "PBEsol": 0.71, "RPBE": 0.54}, "main_hops": [{"hop": 1, "between_forms": ["C", "D"], "atoms_that_move_A": [["Na", 2.16]], "Na_at_the_top": {"height_A": -1.11, "neighbours_A": {"Cu": [2.43, 2.44, 2.52], "Si": [2.61]}, "next_atom_beyond_those_A": 2.9, "Voronoi_volume_A3": 16.9, "Bader_charge_e": 0.77}, "top_over_its_two_ends_eV": {"r²SCAN": [0.3, 0.19]}, "top_over_the_lowest_form_eV": {"r²SCAN": 0.48}}, {"hop": 2, "between_forms": ["one that isn't listed", "one that isn't listed"], "atoms_that_move_A": [["Cu", 2.41]], "Cu_at_the_top": {"height_A": -1.13, "neighbours_A": {"Cu": [2.31, 2.37, 2.4], "Si": [2.35]}, "next_atom_beyond_those_A": 2.67, "Voronoi_volume_A3": 14.8, "Bader_charge_e": -0.08}, "top_over_the_lowest_form_eV": {"r²SCAN": 0.85}}, {"hop": 3, "between_forms": ["one that isn't listed", "F"], "atoms_that_move_A": [["Cu", 2.66]], "Cu_at_the_top": {"height_A": -1.04, "neighbours_A": {"Cu": [2.31, 2.36, 2.39], "Si": [2.48]}, "next_atom_beyond_those_A": 2.79, "Voronoi_volume_A3": 15.1, "Bader_charge_e": -0.02}, "top_over_the_lowest_form_eV": {"r²SCAN": 0.87}}, {"hop": 4, "between_forms": ["D", "one that isn't listed"], "atoms_that_move_A": [["Cu", 2.47]], "Cu_at_the_top": {"height_A": -0.98, "neighbours_A": {"Cu": [2.3, 2.33, 2.4], "Si": [2.46]}, "next_atom_beyond_those_A": 2.8, "Voronoi_volume_A3": 15.4, "Bader_charge_e": 0.0}, "top_over_the_lowest_form_eV": {"r²SCAN": 0.87}}, {"hop": 5, "between_forms": ["E", "F"], "atoms_that_move_A": [["Cu", 2.37]], "Cu_at_the_top": {"height_A": -1.08, "neighbours_A": {"Cu": [2.32, 2.37, 2.39], "Si": [2.39]}, "next_atom_beyond_those_A": 2.69, "Voronoi_volume_A3": 15.2, "Bader_charge_e": -0.05}, "top_over_its_two_ends_eV": {"r²SCAN": [0.55, 0.32]}, "top_over_the_lowest_form_eV": {"r²SCAN": 0.88}}], "lowest_route_along_[-101]": {"hops_in_a_repeat": 32, "repeat_A": {"[-101]": 2.53, "[1-21]": 8.76}, "highest_hop": 5, "migration_barrier_eV": {"r²SCAN": 0.88, "PBEsol": 0.86, "RPBE": 0.75}}, "lowest_route_along_[1-21]": {"hops_in_a_repeat": 32, "repeat_A": {"[-101]": 2.53, "[1-21]": 8.76}, "highest_hop": 5, "migration_barrier_eV": {"r²SCAN": 0.88, "PBEsol": 0.86, "RPBE": 0.75}}}, {"defect": "Na as an interstitial, or on a site beside an interstitial Cu atom", "not_calculated": "The learned potential put this defect's forms, and any routes that it found, over 1 eV above another's."}], "result": {"in the perfect crystal": {"carried_in_r²SCAN_by": "Na in place of Cu, with one Cu vacancy", "activation_energy_eV": {"r²SCAN": 1.61, "PBEsol": 1.72, "RPBE": 1.37}}, "along [-101]": {"carried_in_r²SCAN_by": "Na in place of Cu, with one Cu vacancy", "activation_energy_eV": {"r²SCAN": 1.48, "PBEsol": 1.57, "RPBE": 1.29}}, "along [1-21]": {"carried_in_r²SCAN_by": "Na in place of Cu, with one Cu vacancy", "activation_energy_eV": {"r²SCAN": 1.48, "PBEsol": 1.57, "RPBE": 1.29}}, "segregation_energy_eV_negative_if_bound": {"r²SCAN": -0.45, "PBEsol": -0.4, "RPBE": -0.44}, "easiest_top_over_the_lowest_state_in_the_perfect_crystal_eV": {"r²SCAN": 1.03, "PBEsol": 1.17, "RPBE": 0.86}, "easiest_direction_less_the_perfect_crystal_eV": {"r²SCAN": -0.13, "PBEsol": -0.15, "RPBE": -0.07}, "agreement": "The methods agree on the sign. In r²SCAN, PBEsol and RPBE the activation energy is lower along the interface. They span 0.08 eV, or 53% of the largest.", "with_the_segregation_energy_counted": {"about": "That difference plus the segregation energy is the change in the activation energy of the flux of Na, while it's dilute and in equilibrium with the perfect crystal. A strongly bound one soon fills its sites, and then gains less.", "easiest_direction_less_the_perfect_crystal_eV": {"r²SCAN": -0.58, "PBEsol": -0.55, "RPBE": -0.51}, "agreement": "The methods agree on the sign. In r²SCAN, PBEsol and RPBE that flux has a lower activation energy along the interface. They span 0.07 eV, or 12% of the largest."}, "log10_rates": {"about": "The common logarithm of (kT/h) exp(−E/kT), per second, with that activation energy as E. The prefactor is assumed, and entropies and correlation are left out, so it may be off by a few powers of ten.", "at_100_C": {"easiest direction": {"r²SCAN": -7.1, "PBEsol": -8.3, "RPBE": -4.5, "spread": 3.8}, "perfect crystal": {"r²SCAN": -8.9, "PBEsol": -10.3, "RPBE": -5.6, "spread": 4.7}}, "at_400_C": {"easiest direction": {"r²SCAN": 2.1, "PBEsol": 1.4, "RPBE": 3.5, "spread": 2.1}, "perfect crystal": {"r²SCAN": 1.1, "PBEsol": 0.3, "RPBE": 2.9, "spread": 2.6}}}}, "structures": {"of": "Na in place of Cu, with one Cu vacancy, at the interface, relaxed in r²SCAN", "cell_A": [[8.8487, 2.1895, 0.0], [-6.3205, 6.5684, 0.0], [0.0, 0.0, 24.6907]], "interface_at_z_A": 12.35, "symbols": "Si Si Si Si Si Si Si Si Si C C C C C C C C C Cu Cu Cu Cu Cu Cu Cu Cu Cu Cu Cu Cu Cu Si Si Si Si Si Si Si Si Si C C C C C C C C C Si Si Si Si Si Si Si Si Si C C C C C C C C C Si Si Si Si Si Si Si Si Si C C C C C C C C C Cu Cu Cu Cu Cu Cu Cu Cu Cu Cu Cu Cu Cu Cu Cu Cu Cu Cu Cu Cu Cu Cu Cu Cu Cu Cu Cu Cu Cu Cu Cu Cu Cu Cu Cu Cu Cu Cu Cu Cu Cu Cu Cu Cu Cu Cu Cu Cu Cu Cu Cu Cu Cu Cu Cu Cu Cu Cu Cu Cu Cu Cu Cu Cu Cu Cu Cu Cu Cu Cu Cu Cu Cu Cu Cu Cu Na", "lowest_form_A": [[-2.1, 2.19, 21.06], [-6.31, 6.56, 21.04], [0.85, 2.91, 21.06], [-4.21, 4.38, 21.06], [-3.35, 7.3, 21.06], [3.8, 3.65, 21.06], [-1.25, 5.11, 21.08], [5.92, 1.46, 21.06], [1.69, 5.83, 21.06], [-0.83, 3.4, 21.69], [1.28, 1.2, 21.67], [2.11, 4.13, 21.62], [-2.94, 5.59, 21.69], [4.23, 1.94, 21.62], [5.06, 4.87, 21.62], [0.01, 6.33, 21.69], [7.19, 2.69, 21.67], [2.94, 7.06, 21.67], [5.03, 4.46, 23.58], [3.69, 6.58, 23.55], [-6.31, 6.56, 23.5], [-1.25, 2.24, 23.5], [-2.57, 4.43, 23.49], [-3.74, 6.54, 23.5], [1.32, 2.08, 23.55], [-0.01, 4.31, 23.49], [-1.18, 6.58, 23.49], [3.9, 2.17, 23.58], [2.48, 4.3, 23.58], [1.23, 6.54, 23.5], [6.4, 2.28, 23.55], [2.9, 0.67, 13.46], [-1.25, 5.06, 13.42], [-0.36, 8.02, 13.43], [0.86, 2.92, 13.46], [1.7, 5.83, 13.44], [-6.32, 6.56, 13.47], [3.8, 3.7, 13.46], [-4.18, 4.36, 13.46], [6.76, 4.35, 13.47], [4.21, 1.94, 14.0], [-0.0, 6.31, 14.08], [7.18, 2.66, 14.15], [2.11, 4.14, 14.12], [2.97, 7.04, 14.1], [1.25, 1.21, 14.14], [5.08, 4.86, 14.14], [-2.92, 5.57, 14.12], [-0.83, 3.38, 14.13], [-2.93, 5.58, 16.01], [-0.83, 3.39, 16.02], [0.01, 6.31, 15.99], [1.27, 1.21, 16.02], [2.12, 4.13, 16.02], [2.96, 7.04, 16.0], [4.22, 1.94, 15.96], [5.07, 4.86, 16.02], [7.18, 2.66, 16.02], [-1.68, 6.81, 16.61], [0.43, 4.62, 16.64], [1.27, 7.52, 16.62], [2.54, 2.42, 16.62], [3.38, 5.35, 16.64], [-4.62, 6.07, 16.63], [5.48, 3.15, 16.62], [-2.51, 3.88, 16.65], [-0.41, 1.69, 16.65], [-2.52, 3.89, 18.54], [-0.41, 1.7, 18.53], [0.43, 4.62, 18.54], [-4.62, 6.07, 18.52], [2.54, 2.42, 18.52], [3.38, 5.35, 18.53], [-1.67, 6.81, 18.52], [5.48, 3.15, 18.53], [1.27, 7.53, 18.52], [-1.25, 5.11, 19.17], [0.85, 2.91, 19.15], [1.69, 5.84, 19.15], [-3.36, 7.29, 19.15], [3.8, 3.64, 19.14], [-4.21, 4.38, 19.16], [-0.4, 8.02, 19.15], [-2.1, 2.18, 19.15], [-6.31, 6.56, 19.14], [6.32, 3.67, 0.91], [5.05, 5.88, 0.9], [-5.05, 5.86, 0.9], [-0.01, 1.46, 0.9], [-1.28, 3.66, 0.88], [-2.51, 5.86, 0.88], [2.56, 1.47, 0.91], [1.25, 3.63, 0.9], [0.02, 5.82, 0.88], [5.1, 1.46, 0.9], [3.8, 3.66, 0.92], [2.52, 5.83, 0.91], [1.28, 8.02, 0.9], [7.59, 2.93, 2.97], [-2.53, 2.94, 2.96], [-3.78, 5.14, 2.96], [1.27, 0.75, 2.96], [-0.0, 2.94, 2.96], [-1.26, 5.12, 2.95], [-2.51, 7.31, 2.96], [2.54, 2.93, 2.97], [1.27, 5.12, 2.97], [0.02, 7.3, 2.96], [5.07, 2.93, 2.97], [3.8, 5.13, 2.97], [2.54, 7.31, 2.97], [-2.52, 4.4, 5.02], [-3.78, 6.6, 5.02], [1.26, 2.22, 5.01], [-0.0, 4.41, 5.04], [-1.25, 6.59, 5.03], [3.81, 2.21, 5.02], [2.54, 4.4, 5.03], [1.27, 6.58, 5.04], [6.33, 2.21, 5.03], [5.06, 4.4, 5.02], [3.8, 6.59, 5.03], [-6.31, 6.59, 5.03], [-1.26, 2.22, 5.01], [-1.26, 3.69, 7.1], [-2.52, 5.84, 7.07], [2.53, 1.5, 7.05], [1.27, 3.69, 7.09], [0.01, 5.87, 7.14], [5.07, 1.49, 7.09], [3.8, 3.68, 7.09], [2.54, 5.86, 7.1], [1.27, 8.06, 7.09], [6.34, 3.7, 7.06], [5.05, 5.86, 7.1], [-5.05, 5.87, 7.08], [0.01, 1.5, 7.06], [0.0, 2.98, 9.14], [-1.26, 5.18, 9.21], [-2.54, 7.29, 9.04], [2.55, 2.95, 9.15], [1.28, 5.14, 9.19], [-0.01, 7.36, 9.21], [5.11, 2.98, 9.12], [3.8, 5.11, 9.18], [2.54, 7.33, 9.13], [7.61, 2.98, 9.11], [-2.53, 2.98, 9.17], [-3.79, 5.14, 9.14], [1.28, 0.79, 9.1], [1.2, 2.27, 11.19], [-0.03, 4.48, 11.28], [2.52, 4.42, 11.36], [1.28, 6.62, 11.22], [6.53, 2.27, 11.26], [5.08, 4.44, 11.37], [3.83, 6.58, 11.22], [-6.27, 6.62, 11.13], [-1.3, 2.28, 11.21], [-2.49, 4.52, 11.3], [-3.87, 6.56, 11.19], [4.06, 1.92, 11.33]], "top_of_the_easiest_route_A": [[-2.1, 2.19, 21.06], [-6.31, 6.56, 21.04], [0.85, 2.91, 21.06], [-4.21, 4.38, 21.06], [-3.35, 7.3, 21.06], [3.8, 3.65, 21.06], [-1.25, 5.11, 21.08], [5.92, 1.46, 21.06], [1.69, 5.83, 21.06], [-0.83, 3.4, 21.69], [1.28, 1.2, 21.67], [2.11, 4.13, 21.62], [-2.94, 5.59, 21.69], [4.23, 1.94, 21.62], [5.06, 4.87, 21.62], [0.01, 6.33, 21.69], [7.19, 2.69, 21.67], [2.94, 7.06, 21.67], [5.03, 4.46, 23.58], [3.69, 6.58, 23.55], [-6.31, 6.56, 23.5], [-1.25, 2.24, 23.5], [-2.57, 4.43, 23.49], [-3.74, 6.54, 23.5], [1.32, 2.08, 23.55], [-0.01, 4.31, 23.49], [-1.18, 6.58, 23.49], [3.9, 2.17, 23.58], [2.48, 4.3, 23.58], [1.23, 6.54, 23.5], [6.4, 2.28, 23.55], [2.96, 0.72, 13.48], [-1.32, 5.16, 13.48], [-0.4, 8.02, 13.43], [0.89, 2.9, 13.47], [1.78, 5.83, 13.45], [-6.28, 6.57, 13.42], [3.83, 3.64, 13.49], [-4.13, 4.4, 13.43], [6.77, 4.38, 13.42], [4.24, 1.94, 14.13], [0.06, 6.31, 14.06], [7.19, 2.68, 14.08], [2.14, 4.12, 14.13], [3.02, 7.06, 14.09], [1.28, 1.21, 14.13], [5.09, 4.87, 14.11], [-2.94, 5.62, 14.2], [-0.82, 3.44, 14.06], [-2.93, 5.6, 16.05], [-0.82, 3.42, 15.98], [0.04, 6.32, 15.98], [1.29, 1.22, 16.02], [2.13, 4.13, 16.02], [2.99, 7.06, 16.0], [4.24, 1.94, 16.02], [5.08, 4.87, 16.01], [7.19, 2.68, 15.98], [-1.64, 6.81, 16.64], [0.44, 4.62, 16.63], [1.3, 7.54, 16.61], [2.55, 2.43, 16.64], [3.4, 5.35, 16.63], [-4.62, 6.09, 16.65], [5.51, 3.16, 16.63], [-2.5, 3.89, 16.64], [-0.41, 1.71, 16.61], [-2.51, 3.89, 18.54], [-0.41, 1.7, 18.52], [0.44, 4.62, 18.53], [-4.62, 6.08, 18.53], [2.55, 2.43, 18.54], [3.39, 5.35, 18.53], [-1.66, 6.81, 18.54], [5.5, 3.16, 18.53], [1.28, 7.54, 18.51], [-1.25, 5.11, 19.17], [0.86, 2.91, 19.15], [1.7, 5.84, 19.15], [-3.35, 7.29, 19.15], [3.81, 3.65, 19.14], [-4.2, 4.38, 19.16], [-0.39, 8.03, 19.15], [-2.08, 2.19, 19.15], [-6.31, 6.57, 19.14], [6.3, 3.67, 0.91], [5.03, 5.87, 0.9], [-5.06, 5.86, 0.9], [-0.03, 1.46, 0.9], [-1.3, 3.65, 0.88], [-2.52, 5.86, 0.88], [2.54, 1.46, 0.91], [1.24, 3.62, 0.9], [-0.0, 5.82, 0.88], [5.08, 1.46, 0.91], [3.78, 3.65, 0.92], [2.51, 5.82, 0.91], [1.26, 8.02, 0.9], [7.55, 2.92, 2.96], [-2.57, 2.93, 2.96], [-3.81, 5.13, 2.96], [1.23, 0.74, 2.96], [-0.04, 2.92, 2.96], [-1.29, 5.11, 2.95], [-2.54, 7.31, 2.96], [2.5, 2.92, 2.97], [1.24, 5.1, 2.96], [-0.02, 7.29, 2.96], [5.03, 2.92, 2.98], [3.76, 5.12, 2.97], [2.5, 7.3, 2.96], [-2.58, 4.39, 5.03], [-3.83, 6.58, 5.01], [1.21, 2.19, 5.02], [-0.05, 4.37, 5.02], [-1.3, 6.57, 5.04], [3.75, 2.2, 5.04], [2.48, 4.38, 5.03], [1.22, 6.56, 5.02], [6.27, 2.19, 5.02], [5.0, 4.39, 5.03], [3.76, 6.58, 5.01], [-6.37, 6.57, 5.01], [-1.32, 2.19, 5.02], [-1.34, 3.64, 7.09], [-2.6, 5.85, 7.1], [2.48, 1.48, 7.08], [1.21, 3.64, 7.08], [-0.06, 5.82, 7.1], [4.99, 1.46, 7.12], [3.73, 3.66, 7.13], [2.5, 5.84, 7.06], [1.18, 8.02, 7.05], [6.24, 3.65, 7.08], [4.99, 5.85, 7.11], [-5.11, 5.86, 7.05], [-0.07, 1.45, 7.05], [-0.07, 2.91, 9.11], [-1.39, 5.09, 9.15], [-2.62, 7.28, 9.18], [2.46, 2.91, 9.18], [1.29, 5.12, 9.08], [-0.08, 7.22, 9.16], [4.98, 2.9, 9.19], [3.73, 5.13, 9.26], [2.44, 7.34, 9.05], [7.48, 2.91, 9.08], [-2.62, 2.92, 9.16], [-3.92, 5.11, 9.18], [1.19, 0.74, 9.1], [1.17, 2.15, 11.22], [-1.54, 6.49, 11.33], [3.76, 2.06, 11.35], [2.67, 4.14, 11.38], [6.26, 1.98, 11.17], [5.07, 4.28, 11.34], [2.53, 6.45, 11.27], [-6.44, 6.62, 11.09], [-1.38, 2.15, 11.14], [-2.79, 4.34, 11.31], [-4.0, 6.5, 11.25], [0.15, 4.62, 11.3]]}, "run_times": ["search for forms and paths on the learned potential PET-MAD, 14 runs (107 to 163 atoms): 2 to 2,418 s each on 8 vCPUs (AMD EPYC, Intel Xeon).", "search for forms and paths on the learned potential PET-MAD, 2 runs (162 to 164 atoms): 2,604 to 7,889 s each on 16 vCPUs (AMD EPYC, Intel Xeon).", "force constants on the learned potential PET-MAD, from which DFT's optimiser starts, 16 runs (162 to 163 atoms): 56 to 326 s each on 8 vCPUs (AMD EPYC, Intel Xeon).", "r²SCAN relaxations of forms, paths and saddles in the DFT code, 18 runs (162 to 163 atoms): 12 to 84 s each on one H100.", "r²SCAN single point, with a search for lower electronic states, in the DFT code, 17 runs (107 to 163 atoms): 35 to 52 s each on one H100.", "PBEsol stresses of the perfect crystal, for its lattice, in the DFT code (1 atoms): 4 s on 16 vCPUs (AMD EPYC).", "PBEsol single point, with a search for lower electronic states, in the DFT code, 4 runs (162 to 163 atoms): 26 to 28 s each on one H100.", "RPBE stresses of the perfect crystal, for its lattice, in the DFT code (1 atoms): 5 s on 16 vCPUs (AMD EPYC).", "RPBE single point, with a search for lower electronic states, in the DFT code, 4 runs (162 to 163 atoms): 25 to 32 s each on one H100.", "r²SCAN single point, with a search for lower electronic states, in the DFT code (163 atoms): 45 s on one H200.", "PBEsol single point, with a search for lower electronic states, in the DFT code (163 atoms): 28 s on one H200.", "RPBE single point, with a search for lower electronic states, in the DFT code (163 atoms): 33 s on one H200.", "r²SCAN relaxations of forms, paths and saddles in the DFT code, 5 runs (107 to 108 atoms): 194 to 372 s each on 8 vCPUs (AMD EPYC 9755).", "PBEsol single point, with a search for lower electronic states, in the DFT code, 4 runs (107 to 108 atoms): 364 to 677 s each on 8 vCPUs (AMD EPYC, AMD EPYC 9755).", "RPBE single point, with a search for lower electronic states, in the DFT code, 4 runs (107 to 108 atoms): 389 to 740 s each on 8 vCPUs (AMD EPYC, AMD EPYC 9755).", "r²SCAN single point, with a search for lower electronic states, in the DFT code (108 atoms): 371 s on 16 vCPUs (AMD EPYC)."]}